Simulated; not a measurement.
{"formula": "YWB4", "space_group": "Pbam", "property": "shifts of the vibrations at Γ with pressure", "method": {"name": "harmonic modes at Γ, from force constants by perturbation theory in r²SCAN, in cells with 1% less and more volume, with the shape and atoms relaxed", "program": "The DFT code, with our own scripts for the modes and their slopes", "known_error": "In our tests on 14 insulators without moments, half of 62 measured slopes, all under 10 cm⁻¹ per GPa, were met within 0.4, and nine in ten within 1.1."}, "notes": ["A Grüneisen parameter is −d ln ν/d ln V, and a slope is that times the frequency over the bulk modulus, both at zero pressure and 0 K.", "In our tests, two codes' Grüneisen parameters differed by up to 0.15 for lines above 170 cm⁻¹, and mostly by up to 0.4 for those from 90 to 150, and none under 90 was compared. For a line near 90 cm⁻¹ that pressure softens fast, they were −5.9 and −4.4.", "Polar modes are taken at their transverse frequencies.", "The values leave out spin–orbit coupling.", "The remaining notes are on the crystal's structure and ground state.", "In an intermetallic compound, boride, carbide or silicide of a transition metal, the gap in r²SCAN can be too wide as well as too narrow."], "structure": {"cell": {"a": 6.03, "b": 11.653, "c": 3.62}, "sites": [["Y", "4g", 0.1272, 0.1494, 0], ["W", "4g", 0.1297, 0.4161, 0], ["B", "4h", 0.024, 0.693, 0.5], ["B", "4h", 0.1136, 0.5472, 0.5], ["B", "4h", 0.1341, 0.9681, 0.5], ["B", "4h", 0.214, 0.8139, 0.5]], "relaxed_in": "r²SCAN", "starting_structure": "a calculated one from the Materials Project"}, "values": {"highest_mode_slope_cm-1_per_GPa": 5.5, "highest_mode_gruneisen_parameter": 1.44, "least_gruneisen_parameter_of_modes_from_50_cm-1": 0.89, "modes": [{"frequency_cm-1": 109, "symmetry": "B2u", "allowed_in": "infrared", "gruneisen_parameter": 1.3, "slope_cm-1_per_GPa": 0.6, "kinetic_energy_and_motion": "W 69%, Y 25%"}, {"frequency_cm-1": 109, "symmetry": "Au", "allowed_in": "neither Raman nor infrared", "gruneisen_parameter": 1.6, "slope_cm-1_per_GPa": 0.8, "kinetic_energy_and_motion": "W 80%"}, {"frequency_cm-1": 148, "symmetry": "Ag", "allowed_in": "Raman", "gruneisen_parameter": 1.2, "slope_cm-1_per_GPa": 0.8, "kinetic_energy_and_motion": "Y 56%, W 39%"}, {"frequency_cm-1": 149, "symmetry": "B2g", "allowed_in": "Raman", "gruneisen_parameter": 1.5, "slope_cm-1_per_GPa": 1.0, "kinetic_energy_and_motion": "Y 65%, W 29%"}, {"frequency_cm-1": 151, "symmetry": "B3u", "allowed_in": "infrared", "gruneisen_parameter": 1.4, "slope_cm-1_per_GPa": 0.9, "kinetic_energy_and_motion": "W 95%"}, {"frequency_cm-1": 177, "symmetry": "B3u", "allowed_in": "infrared", "gruneisen_parameter": 1.85, "slope_cm-1_per_GPa": 1.4, "kinetic_energy_and_motion": "Y 87%"}, {"frequency_cm-1": 178, "symmetry": "B1g", "allowed_in": "Raman", "gruneisen_parameter": 1.19, "slope_cm-1_per_GPa": 0.9, "kinetic_energy_and_motion": "W 61%, Y 38%"}, {"frequency_cm-1": 183, "symmetry": "Au", "allowed_in": "neither Raman nor infrared", "gruneisen_parameter": 1.83, "slope_cm-1_per_GPa": 1.5, "kinetic_energy_and_motion": "Y 85%"}, {"frequency_cm-1": 184, "symmetry": "B1u", "allowed_in": "infrared", "gruneisen_parameter": 1.87, "slope_cm-1_per_GPa": 1.5, "kinetic_energy_and_motion": "Y 67%, W 33%"}, {"frequency_cm-1": 184, "symmetry": "B3g", "allowed_in": "Raman", "gruneisen_parameter": 1.84, "slope_cm-1_per_GPa": 1.5, "kinetic_energy_and_motion": "Y 96%"}, {"frequency_cm-1": 187, "symmetry": "B1g", "allowed_in": "Raman", "gruneisen_parameter": 1.43, "slope_cm-1_per_GPa": 1.2, "kinetic_energy_and_motion": "Y 62%, W 37%"}, {"frequency_cm-1": 188, "symmetry": "B3g", "allowed_in": "Raman", "gruneisen_parameter": 1.3, "slope_cm-1_per_GPa": 1.1, "kinetic_energy_and_motion": "W 95%"}, {"frequency_cm-1": 188, "symmetry": "B2u", "allowed_in": "infrared", "gruneisen_parameter": 1.79, "slope_cm-1_per_GPa": 1.5, "kinetic_energy_and_motion": "Y 69%, W 30%"}, {"frequency_cm-1": 190, "symmetry": "Ag", "allowed_in": "Raman", "gruneisen_parameter": 1.49, "slope_cm-1_per_GPa": 1.2, "kinetic_energy_and_motion": "Y 64%, W 36%"}, {"frequency_cm-1": 194, "symmetry": "B2g", "allowed_in": "Raman", "gruneisen_parameter": 1.53, "slope_cm-1_per_GPa": 1.3, "kinetic_energy_and_motion": "W 67%, Y 32%"}, {"frequency_cm-1": 202, "symmetry": "Ag", "allowed_in": "Raman", "gruneisen_parameter": 1.64, "slope_cm-1_per_GPa": 1.4, "kinetic_energy_and_motion": "Y 67%, W 31%"}, {"frequency_cm-1": 214, "symmetry": "B1g", "allowed_in": "Raman", "gruneisen_parameter": 1.54, "slope_cm-1_per_GPa": 1.4, "kinetic_energy_and_motion": "Y 92%"}, {"frequency_cm-1": 215, "symmetry": "B3u", "allowed_in": "infrared", "gruneisen_parameter": 1.63, "slope_cm-1_per_GPa": 1.5, "kinetic_energy_and_motion": "Y 77%, W 22%"}, {"frequency_cm-1": 219, "symmetry": "B2u", "allowed_in": "infrared", "gruneisen_parameter": 1.75, "slope_cm-1_per_GPa": 1.7, "kinetic_energy_and_motion": "Y 71%, W 29%"}, {"frequency_cm-1": 256, "symmetry": "B1g", "allowed_in": "Raman", "gruneisen_parameter": 1.14, "slope_cm-1_per_GPa": 1.3, "kinetic_energy_and_motion": "W 92%"}, {"frequency_cm-1": 258, "symmetry": "Ag", "allowed_in": "Raman", "gruneisen_parameter": 1.18, "slope_cm-1_per_GPa": 1.3, "kinetic_energy_and_motion": "W 90%"}, {"frequency_cm-1": 369, "symmetry": "B3u", "allowed_in": "infrared", "gruneisen_parameter": 1.31, "slope_cm-1_per_GPa": 2.1, "kinetic_energy_and_motion": "B 89%"}, {"frequency_cm-1": 379, "symmetry": "B2u", "allowed_in": "infrared", "gruneisen_parameter": 1.37, "slope_cm-1_per_GPa": 2.3, "kinetic_energy_and_motion": "B 87%"}, {"frequency_cm-1": 380, "symmetry": "Ag", "allowed_in": "Raman", "gruneisen_parameter": 1.15, "slope_cm-1_per_GPa": 1.9, "kinetic_energy_and_motion": "B 95%"}, {"frequency_cm-1": 419, "symmetry": "Au", "allowed_in": "neither Raman nor infrared", "gruneisen_parameter": 1.78, "slope_cm-1_per_GPa": 3.3, "kinetic_energy_and_motion": "B 98%"}, {"frequency_cm-1": 421, "symmetry": "B1u", "allowed_in": "infrared", "gruneisen_parameter": 1.91, "slope_cm-1_per_GPa": 3.5, "kinetic_energy_and_motion": "B 90%"}, {"frequency_cm-1": 435, "symmetry": "B3u", "allowed_in": "infrared", "gruneisen_parameter": 1.02, "slope_cm-1_per_GPa": 1.9, "kinetic_energy_and_motion": "B 98%"}, {"frequency_cm-1": 443, "symmetry": "B2u", "allowed_in": "infrared", "gruneisen_parameter": 1.23, "slope_cm-1_per_GPa": 2.4, "kinetic_energy_and_motion": "B 94%"}, {"frequency_cm-1": 458, "symmetry": "B3g", "allowed_in": "Raman", "gruneisen_parameter": 1.5, "slope_cm-1_per_GPa": 3.0, "kinetic_energy_and_motion": "B 100%"}, {"frequency_cm-1": 464, "symmetry": "B2g", "allowed_in": "Raman", "gruneisen_parameter": 1.62, "slope_cm-1_per_GPa": 3.3, "kinetic_energy_and_motion": "B 94%"}, {"frequency_cm-1": 481, "symmetry": "B1u", "allowed_in": "infrared", "gruneisen_parameter": 1.49, "slope_cm-1_per_GPa": 3.1, "kinetic_energy_and_motion": "B 99%"}, {"frequency_cm-1": 481, "symmetry": "B3u", "allowed_in": "infrared", "gruneisen_parameter": 1.21, "slope_cm-1_per_GPa": 2.5, "kinetic_energy_and_motion": "B 98%"}, {"frequency_cm-1": 483, "symmetry": "Au", "allowed_in": "neither Raman nor infrared", "gruneisen_parameter": 1.48, "slope_cm-1_per_GPa": 3.1, "kinetic_energy_and_motion": "B 98%"}, {"frequency_cm-1": 520, "symmetry": "B1g", "allowed_in": "Raman", "gruneisen_parameter": 1.12, "slope_cm-1_per_GPa": 2.5, "kinetic_energy_and_motion": "B 99%"}, {"frequency_cm-1": 534, "symmetry": "B2g", "allowed_in": "Raman", "gruneisen_parameter": 1.09, "slope_cm-1_per_GPa": 2.5, "kinetic_energy_and_motion": "B 100%"}, {"frequency_cm-1": 538, "symmetry": "B3g", "allowed_in": "Raman", "gruneisen_parameter": 1.11, "slope_cm-1_per_GPa": 2.6, "kinetic_energy_and_motion": "B 100%"}, {"frequency_cm-1": 542, "symmetry": "Ag", "allowed_in": "Raman", "gruneisen_parameter": 0.89, "slope_cm-1_per_GPa": 2.1, "kinetic_energy_and_motion": "B 100%"}, {"frequency_cm-1": 544, "symmetry": "B2u", "allowed_in": "infrared", "gruneisen_parameter": 0.99, "slope_cm-1_per_GPa": 2.4, "kinetic_energy_and_motion": "B 99%"}, {"frequency_cm-1": 554, "symmetry": "B1g", "allowed_in": "Raman", "gruneisen_parameter": 0.99, "slope_cm-1_per_GPa": 2.4, "kinetic_energy_and_motion": "B 100%"}, {"frequency_cm-1": 560, "symmetry": "B1u", "allowed_in": "infrared", "gruneisen_parameter": 1.11, "slope_cm-1_per_GPa": 2.7, "kinetic_energy_and_motion": "B 99%"}, {"frequency_cm-1": 567, "symmetry": "B3u", "allowed_in": "infrared", "gruneisen_parameter": 1.09, "slope_cm-1_per_GPa": 2.7, "kinetic_energy_and_motion": "B 100%"}, {"frequency_cm-1": 570, "symmetry": "B2g", "allowed_in": "Raman", "gruneisen_parameter": 1.14, "slope_cm-1_per_GPa": 2.8, "kinetic_energy_and_motion": "B 99%"}, {"frequency_cm-1": 584, "symmetry": "Au", "allowed_in": "neither Raman nor infrared", "gruneisen_parameter": 1.03, "slope_cm-1_per_GPa": 2.6, "kinetic_energy_and_motion": "B 98%"}, {"frequency_cm-1": 589, "symmetry": "B3g", "allowed_in": "Raman", "gruneisen_parameter": 1.06, "slope_cm-1_per_GPa": 2.7, "kinetic_energy_and_motion": "B 98%"}, {"frequency_cm-1": 601, "symmetry": "B2u", "allowed_in": "infrared", "gruneisen_parameter": 1.05, "slope_cm-1_per_GPa": 2.8, "kinetic_energy_and_motion": "B 100%; stretches B–B"}, {"frequency_cm-1": 605, "symmetry": "Ag", "allowed_in": "Raman", "gruneisen_parameter": 1.1, "slope_cm-1_per_GPa": 2.9, "kinetic_energy_and_motion": "B 100%; stretches B–B"}, {"frequency_cm-1": 616, "symmetry": "B1g", "allowed_in": "Raman", "gruneisen_parameter": 1.25, "slope_cm-1_per_GPa": 3.4, "kinetic_energy_and_motion": "B 100%; stretches B–B"}, {"frequency_cm-1": 619, "symmetry": "B2u", "allowed_in": "infrared", "gruneisen_parameter": 1.35, "slope_cm-1_per_GPa": 3.7, "kinetic_energy_and_motion": "B 100%; stretches B–B"}, {"frequency_cm-1": 620, "symmetry": "Au", "allowed_in": "neither Raman nor infrared", "gruneisen_parameter": 1.2, "slope_cm-1_per_GPa": 3.2, "kinetic_energy_and_motion": "B 98%"}, {"frequency_cm-1": 620, "symmetry": "B1u", "allowed_in": "infrared", "gruneisen_parameter": 1.21, "slope_cm-1_per_GPa": 3.3, "kinetic_energy_and_motion": "B 98%"}, {"frequency_cm-1": 622, "symmetry": "B2g", "allowed_in": "Raman", "gruneisen_parameter": 1.07, "slope_cm-1_per_GPa": 2.9, "kinetic_energy_and_motion": "B 100%"}, {"frequency_cm-1": 623, "symmetry": "B3g", "allowed_in": "Raman", "gruneisen_parameter": 1.08, "slope_cm-1_per_GPa": 2.9, "kinetic_energy_and_motion": "B 100%"}, {"frequency_cm-1": 637, "symmetry": "B3u", "allowed_in": "infrared", "gruneisen_parameter": 1.24, "slope_cm-1_per_GPa": 3.5, "kinetic_energy_and_motion": "B 100%; stretches B–B"}, {"frequency_cm-1": 646, "symmetry": "B1g", "allowed_in": "Raman", "gruneisen_parameter": 1.12, "slope_cm-1_per_GPa": 3.1, "kinetic_energy_and_motion": "B 99%; stretches B–B"}, {"frequency_cm-1": 690, "symmetry": "B3u", "allowed_in": "infrared", "gruneisen_parameter": 1.3, "slope_cm-1_per_GPa": 3.9, "kinetic_energy_and_motion": "B 100%; stretches B–B"}, {"frequency_cm-1": 701, "symmetry": "Ag", "allowed_in": "Raman", "gruneisen_parameter": 1.12, "slope_cm-1_per_GPa": 3.4, "kinetic_energy_and_motion": "B 100%; stretches B–B"}, {"frequency_cm-1": 704, "symmetry": "B2u", "allowed_in": "infrared", "gruneisen_parameter": 1.18, "slope_cm-1_per_GPa": 3.6, "kinetic_energy_and_motion": "B 100%; stretches B–B"}, {"frequency_cm-1": 769, "symmetry": "Ag", "allowed_in": "Raman", "gruneisen_parameter": 1.7, "slope_cm-1_per_GPa": 5.7, "kinetic_energy_and_motion": "B 100%; stretches B–B"}, {"frequency_cm-1": 771, "symmetry": "B3u", "allowed_in": "infrared", "gruneisen_parameter": 1.38, "slope_cm-1_per_GPa": 4.7, "kinetic_energy_and_motion": "B 100%; stretches B–B"}, {"frequency_cm-1": 782, "symmetry": "B1g", "allowed_in": "Raman", "gruneisen_parameter": 1.55, "slope_cm-1_per_GPa": 5.3, "kinetic_energy_and_motion": "B 100%; stretches B–B"}, {"frequency_cm-1": 783, "symmetry": "B2u", "allowed_in": "infrared", "gruneisen_parameter": 1.29, "slope_cm-1_per_GPa": 4.4, "kinetic_energy_and_motion": "B 100%; stretches B–B"}, {"frequency_cm-1": 807, "symmetry": "Ag", "allowed_in": "Raman", "gruneisen_parameter": 1.41, "slope_cm-1_per_GPa": 5.0, "kinetic_energy_and_motion": "B 100%; stretches B–B"}, {"frequency_cm-1": 808, "symmetry": "B1g", "allowed_in": "Raman", "gruneisen_parameter": 1.12, "slope_cm-1_per_GPa": 4.0, "kinetic_energy_and_motion": "B 100%; stretches B–B"}, {"frequency_cm-1": 834, "symmetry": "B3u", "allowed_in": "infrared", "gruneisen_parameter": 1.48, "slope_cm-1_per_GPa": 5.4, "kinetic_energy_and_motion": "B 100%; stretches B–B"}, {"frequency_cm-1": 837, "symmetry": "Ag", "allowed_in": "Raman", "gruneisen_parameter": 1.02, "slope_cm-1_per_GPa": 3.8, "kinetic_energy_and_motion": "B 100%; stretches B–B"}, {"frequency_cm-1": 837, "symmetry": "B2u", "allowed_in": "infrared", "gruneisen_parameter": 1.51, "slope_cm-1_per_GPa": 5.5, "kinetic_energy_and_motion": "B 100%; stretches B–B"}, {"frequency_cm-1": 851, "symmetry": "B1g", "allowed_in": "Raman", "gruneisen_parameter": 1.25, "slope_cm-1_per_GPa": 4.7, "kinetic_energy_and_motion": "B 100%; stretches B–B"}, {"frequency_cm-1": 867, "symmetry": "Ag", "allowed_in": "Raman", "gruneisen_parameter": 1.52, "slope_cm-1_per_GPa": 5.8, "kinetic_energy_and_motion": "B 100%; stretches B–B"}, {"frequency_cm-1": 876, "symmetry": "B1g", "allowed_in": "Raman", "gruneisen_parameter": 1.44, "slope_cm-1_per_GPa": 5.5, "kinetic_energy_and_motion": "B 100%; stretches B–B"}], "bulk_modulus_GPa": 228, "percent_change_of_axes_for_1_percent_of_volume": {"a": 0.33, "b": 0.32, "c": 0.35}}, "ground_state": {"method": "r²SCAN", "program": "dft", "energy_above_hull_meV_per_atom": 0, "magnetic_order": "none"}, "notes_on_the_results": {"notes": ["A separate calculation of its harmonic spectrum, by frozen waves, found no imaginary mode at its own wavevectors."]}, "run_times": {"this_property": ["r²SCAN relaxation in a fixed cell, 6 runs (24 atoms, 162 k-points): from 8 s (1 step) to 19 s (4 steps) on 16 vCPUs (AMD EPYC), summing to 80 s.", "r²SCAN DFPT Γ-point phonons with their ground state, 3 runs (24 atoms, 162 k-points): 49 s to 1.7 min each on 16 vCPUs (AMD EPYC), summing to 3.7 min.", "Together these used 80 vCPU-minutes."]}}